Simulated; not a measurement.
{"fragment": "SiH2", "formula": "SiH2", "face": "ZrSi₂(021)", "about": "Part of a network of reactions for the thermal atomic layer deposition of ZrSi2 on itself. The slab was cut from the crystal at rev-vdW-DF2's lattice (a = 3.698, b = 14.789, c = 3.674 Å), and is 8.9 Å thick, with its lowest 56% of atoms held and Si outermost. In rev-vdW-DF2 it had the lowest surface energy, by only 2.8%, of 36 endings of 9 low-index faces that aren't polar, each in its smallest cell, at chemical potentials midway between those of the film's equilibria with its two neighbouring solids. In rev-vdW-DF2's tests of this slab with Cl, CO and an adatom, a finer k-mesh than the energies' moved an energy of adsorption by up to 0.02 eV (1.3%), a wider cell (where the site was the same) by 0.03 eV (2.3%), and more held layers by 0.10 eV (7.1%), where the percentages are of those energies' mean size. By rev-vdW-DF2's static energies this ending would take up more Si even at the film's Si-poor limit, so a lone fragment here binds to a face that would probably be partly covered.", "method": "Plane-wave PAW DFT. rev-vdW-DF2 made the structures and vibrations, from starts that learned potentials proposed, and r²SCAN+rVV10, optB88-vdW and RPBE are single points on those structures. optB88-vdW is close kin to rev-vdW-DF2, so their agreement shows little, and RPBE has no dispersion, so it binds large fragments too weakly. A star marks what is adsorbed. Each fragment is alone in its cell on a clean face, where a film that grows is crowded and rough. Energies are electronic, with no zero-point energy unless they say so. The slab is Zr18Si36, with its lowest 30 atoms held, in a cell of 0.92 nm² by 25 Å, with a dipole correction. Its k-mesh is 2×2 shifted for structures and 3×3 for energies, which are extrapolated from a Gaussian smearing of 0.2 eV. Each energy had a search for lower electronic states. rev-vdW-DF2's also tested for a magnet, and the other methods have spin only where it found one. Free molecules and solids were relaxed in rev-vdW-DF2 too, in cells and meshes of their own, and each method has one cutoff for them and the slab. Atoms count as bonded within 1.22 times the sum of their covalent radii plus 0.1 Å, and hollows of different stacking aren't told apart. Wavenumbers are with the slab held still, so by the reduced mass the stretch of a bond to one of its atoms is too low, by up to about half where that atom is much the lighter.", "search": "The learned potential PET-MAD relaxed 32 starts, which were made by docking it at random sites. It then tried 16 changes to the lowest. Another learned potential relaxed 96 more starts. DFT relaxed 5 of the proposed structures.", "known_errors": ["Against 9 binding energies of H, O and small molecules on Ru, Rh and Ir, derived from measurements, the mean absolute error was 0.33 eV (29% of the mean size) in rev-vdW-DF2, 0.49 (43%) in r²SCAN+rVV10, 0.33 (29%) in optB88-vdW and 0.29 (25%) in RPBE. In rev-vdW-DF2, all of them were too strong. RPBE's error is mostly that of NH₃ and two alkanes, which it binds too weakly or not at all. In rev-vdW-DF2, 7 differences between them of over 0.2 eV (0.61 on average) were 25% off, and 100% had the right sign. So rev-vdW-DF2 missed our pass mark (0.2 eV and 25%, with differences under 50% off and 85% right in sign). Trends between faces are barely tested. No measured case had a halogen, a precursor or a large ligand, or was on Mo or a compound.", "A random 75 early fragments were searched again, about three times as hard and from another seed. In rev-vdW-DF2 that found a state over 0.1 eV lower (3% of a mean formation energy) in 6 of them, by at most 0.8 eV. The larger ones among them had had about 50 to 65 starts on PET-MAD, where later ones have 112."], "first_starts_that_became_something_else_on_PET-MAD": {"SiH* + H*": 1}, "formation_energy_eV": {"reaction": "SiH4(g) → SiH2* + H2(g)", "rev-vdW-DF2": -0.86, "r²SCAN+rVV10": -0.95, "optB88-vdW": -0.73, "RPBE": -0.43, "range": "0.52 eV, 70% of their mean size (0.22 eV without RPBE)", "signs": "agree"}, "in_rev-vdW-DF2": {"bonded": "Si to 2 Si and 2 Zr; H to 1 Zr", "bonds_to_the_slab_Å": {"Si1–Si(s)": [2.32, 2.37], "Si1–Zr(s)": [2.86, 3.0], "H2–Zr(s)": [2.1]}, "own_bonds_Å": {"Si1–H2": 1.61, "Si1–H3": 1.49}, "bader_charge_e": -0.27, "bader_charges_e": {"Si1": 0.94, "H2": -0.61, "H3": -0.59}, "work_function_eV": {"clean": 4.95, "with_it": 4.66}, "d_band_centre_of_the_bonded_atoms_when_clean_eV": 1.29, "largest_move_of_a_slab_atom_Å": 0.17, "wavenumbers_cm-1": "154 269 301 501 512 540 1183 1495 2126", "poses_and_their_eV_above_it_on_the_structures_mesh": [["Si to 2 Si and 2 Zr; H to 1 Zr", 0.0], ["Si to 2 Si and 2 Zr; H to 1 Zr", 0.22], ["Si to 2 Si and 1 Zr", 0.24], ["Si to 2 Si and 1 Zr; H to 1 Zr", 0.24], ["Si to 1 Si and 2 Zr; H to 1 Zr", 0.32]], "structure_Å": "Si1 0.00 0.00 0.94; H2 -0.90 -1.32 0.78; H3 -0.06 0.13 2.43; Zr(s) 1.37 1.45 -1.30; Zr(s) -0.70 -1.65 -1.28; Si(s) -1.40 1.19 -0.47; Si(s) 1.93 -1.07 0.08"}, "run_times": ["a search for a fragment's poses with the learned potential PET-MAD (57 atoms): 91 s on 16 vCPUs (AMD EPYC).", "relaxations with a learned potential, and not DFT (57 atoms): 16 s on one shared H100.", "rev-vdW-DF2 relaxation of a slab, 6 runs (54 to 57 atoms): 18 to 48 s each on 16 vCPUs (AMD EPYC, Intel Xeon).", "rev-vdW-DF2 single point on a slab, with a search for lower electronic states, 3 runs (54 to 57 atoms): 11 to 350 s each on 16 vCPUs (AMD EPYC, Intel Xeon).", "r²SCAN+rVV10 single point on a slab, with a search for lower electronic states, 2 runs (54 to 57 atoms): 55 to 105 s each on 16 vCPUs (AMD EPYC, Intel Xeon).", "optB88-vdW single point on a slab, with a search for lower electronic states, 2 runs (54 to 57 atoms): 50 to 74 s each on 16 vCPUs (Intel Xeon).", "RPBE single point on a slab, with a search for lower electronic states, 2 runs (54 to 57 atoms): 16 to 27 s each on 16 vCPUs (AMD EPYC, Intel Xeon).", "rev-vdW-DF2 force constants of an adsorbate by finite differences in the DFT code (57 atoms): 148 s on 16 vCPUs (AMD EPYC)."]}